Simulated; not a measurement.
{"formula": "Ba2CoF6", "space_group": "I4/mmm", "property": "band gap", "method": {"name": "HSE06, without phonons or spin–orbit coupling", "program": "dft", "known_error": "In our tests on 44 magnetic insulators of 3d metals, HSE06 missed the measured gap, mostly an edge of absorption, by 0.7 eV on average, and was usually too wide."}, "notes": ["Whether the gap is direct is judged in the zone of the magnetic cell, which is twice as large as the crystal's primitive cell and folds its bands.", "Excitations within a partly filled d shell can absorb light far below this gap.", "The remaining notes are on the crystal's structure and ground state.", "r²SCAN+U can choose the wrong magnetic order, or give one to a crystal that really has none."], "structure": {"cell": {"a": 4.116, "c": 16.069}, "sites": [["Ba", "4e", 0, 0, 0.3491], ["Co", "2a", 0, 0, 0], ["F", "4c", 0, 0.5, 0], ["F", "4d", 0, 0.5, 0.25], ["F", "4e", 0, 0, 0.1221]], "relaxed_in": "r²SCAN+U (U = 2.3 eV on Co)", "starting_structure": "a calculated one from the Materials Project"}, "values": {"band_gap_eV": 5.01, "gap_type": "indirect, but nearly direct", "least_direct_gap_eV": 5.04, "sizes_of_the_largest_moments_within_atomic_spheres_μB": {"Co": 2.6}}, "ground_state": {"method": "r²SCAN+U", "program": "dft", "energy_above_hull_meV_per_atom": 7, "band_gap_eV": 3.83, "magnetic_order": "antiferromagnetic"}, "notes_on_the_results": {"notes": ["The remaining notes are on the crystal's structure and ground state.", "Another structure of this formula, one built by analogy with a form of Ba₂CuF₆, in space group Cmce, lies 5 meV per atom below the crystal."]}, "run_times": {"this_property": ["HSE06 single point (18 atoms, 24 k-points, spin-polarised): 4.5 min on 16 vCPUs (AMD EPYC)."]}}